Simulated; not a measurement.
{"formula": "Sr2LaTi2O7", "space_group": "Cm", "property": "Bader charges", "method": {"name": "r²SCAN+U (U = 1.4 eV on Ti), with Bader's analysis of the density", "program": "our DFT code", "known_error": "In our tests on over 100 crystals, our DFT code's and VASP's mean charges of an element differed by 0.01 e in the median, and by about 0.3 e at most, in perchlorates, where our DFT code's match a calculation with all the electrons."}, "notes": ["Sites are numbered by element in the order of the structure's list, and are given only where an element's atoms differ by 0.05 e or more.", "A Bader charge is not an oxidation state: in a salt it's usually smaller, and in an alloy it also counts how the atoms share the space.", "Our own script averages the atoms' charges, and gives any maximum of the density on a bond between two like atoms of a non-metal or metalloid to those atoms.", "Electrons between the atoms, as in an electride, count as an atom's unless the density has a maximum there.", "The remaining notes are on the crystal's structure and ground state.", "r²SCAN+U can choose the wrong magnetic order, or give one to a crystal that really has none.", "A U can give moments to a compound with one d electron that really has none, as it does the metal SrVO₃, and VO₂, whose ions really pair.", "With a U, an order of the d orbitals can distort a crystal far more than it really does."], "caution": "The crystal's structure or ground state is in some doubt; see the notes after the results.", "values": {"mean_charges_e": {"Sr": 1.6, "La": 2.09, "Ti": 2.2, "O": -1.39}, "charges_of_unlike_sites_e": {"Ti1": 2.23, "Ti2": 2.26, "Ti3": 2.23, "Ti4": 2.1, "O1": -1.39, "O2": -1.38, "O3": -1.43, "O4": -1.43, "O5": -1.36, "O6": -1.36, "O7": -1.36, "O8": -1.36, "O9": -1.39, "O10": -1.39, "O11": -1.43, "O12": -1.43, "O13": -1.36, "O14": -1.36}, "mean_basin_volumes_Å3": {"Sr": 16.1, "La": 18.6, "Ti": 7.1, "O": 13.3}}, "structure": {"cell": {"a": 20.804, "b": 3.92, "c": 7.88, "beta": 100.92}, "sites": [["Sr", "2a", 0, 0, 0], ["Sr", "2a", 0.0001, 0, 0.5015], ["Sr", "2a", 0.1775, 0, 0.0882], ["Sr", "2a", 0.1775, 0, 0.5907], ["La", "2a", 0.8102, 0, 0.4058], ["La", "2a", 0.8101, 0, 0.9059], ["Ti", "2a", 0.4001, 0, 0.2006], ["Ti", "2a", 0.4, 0, 0.7009], ["Ti", "2a", 0.5925, 0, 0.7969], ["Ti", "2a", 0.593, 0, 0.2972], ["O", "2a", 0.0915, 0, 0.2964], ["O", "2a", 0.092, 0, 0.7967], ["O", "2a", 0.2974, 0, 0.1471], ["O", "2a", 0.2973, 0, 0.6515], ["O", "2a", 0.392, 0, 0.4484], ["O", "2a", 0.3933, 0, 0.9456], ["O", "2a", 0.4918, 0, 0.2476], ["O", "2a", 0.4925, 0, 0.7458], ["O", "2a", 0.5915, 0, 0.0409], ["O", "2a", 0.592, 0, 0.5522], ["O", "2a", 0.6969, 0, 0.8495], ["O", "2a", 0.6978, 0, 0.3492], ["O", "2a", 0.8922, 0, 0.1967], ["O", "2a", 0.8932, 0, 0.6974]], "relaxed_in": "r²SCAN+U (U = 1.4 eV on Ti)", "starting_structure": "a calculated one, made by putting other elements into a structure from the Materials Project or the Crystallography Open Database and relaxing it with the learned potential PET-OMat"}, "ground_state": {"method": "r²SCAN+U", "program": "our DFT code", "energy_above_hull_meV_per_atom": 6, "magnetic_order": "ferromagnetic", "kind_of_order_is_decided_in_this_method": false}, "notes_on_the_results": {"notes": ["The remaining notes are on the crystal's structure and ground state.", "The crystal's structure is within 0.1 Å of space group I4mm.", "The crystal's relaxation began in space group I4mm with 12 atoms in the primitive cell, and didn't keep that symmetry.", "The ground state's Fermi level lies about 1.2 eV above a gap of about 2.0 eV, with 2 electrons between them for every 24 atoms.", "The crystal comes out as a metal with its U, which suits insulators: a U favours moments, and an order of charges or orbitals that would open a gap can be missed."]}, "run_times": {"this_property": ["Our DFT code, r²SCAN+U single point with Bader charges (48 atoms, 180 k-points, spin-polarised): 13 min on 16 vCPUs (AMD EPYC)."]}}